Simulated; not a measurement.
{"formula": "Li3CePu2Se6", "space_group": "C2/m", "property": "magnetic ordering temperature, exchange couplings and magnons", "method": {"name": "r²SCAN fit to collinear orders' energies, with a classical Monte Carlo", "program": "The DFT code and UppASD 6.0.2", "known_error": "Our tests had too few crystals with such spins to give its error."}, "notes": ["These values belong to the calculated collinear order, which may well not be the real one, and another order would have others.", "The Curie–Weiss temperature is much rougher than an ordering temperature, and can have the wrong sign where couplings compete.", "The remaining notes are on the crystal's structure and ground state.", "r²SCAN leaves the 4f electron of trivalent Ce at the Fermi level, which can make an insulator a metal. A partly filled 4f shell has several states in r²SCAN, and a calculation can end in one that is up to 0.1 eV per atom above the lowest.", "A partly filled 5f shell has several states in r²SCAN, and a calculation can end in one that is up to 0.1 eV per atom above the lowest, with another gap and another ranking of the magnetic orders.", "r²SCAN puts the filled 5f levels of plutonium too high and the empty ones too low, so the real gap may be much wider than r²SCAN's.", "r²SCAN can choose the wrong magnetic order, or give one to a crystal that really has none."], "caution": "Some of these results are doubtful; see the notes after them.", "values": {"neel_temperature_K": null}, "structure": {"cell": {"a": 7.258, "b": 12.673, "c": 6.923, "beta": 110.67}, "sites": [["Li", "2a", 0, 0, 0], ["Li", "4g", 0, 0.33, 0], ["Ce", "2d", 0, 0.5, 0.5], ["Pu", "4h", 0, 0.1665, 0.5], ["Se", "4i", 0.2476, 0, 0.7566], ["Se", "8j", 0.2462, 0.1685, 0.2447]], "relaxed_in": "r²SCAN", "starting_structure": "a calculated one from the Alexandria database"}, "ground_state": {"method": "r²SCAN", "program": "dft", "energy_above_hull_meV_per_atom": 0, "magnetic_order": "antiferromagnetic", "kind_of_order_is_decided_in_this_method": false}, "notes_on_the_results": {"notes": ["The fit is too poor for any of the figures below to be given as a value. Such a misfit comes from couplings of more than two spins, from orbitals that are filled differently in different orders, or from longer couplings than could be fitted.", "The couplings are from the energies of collinear orders, with the relaxed crystal held. 34 runs were made, in cells of up to 24 atoms, of which 6 are left out, for moments that changed their sizes or directions. The k-meshes have 32 to 80 points.", "They are fitted to E = −Σ J e·e over pairs of unit vectors, so a positive J favours parallel spins. There are 7 couplings, out to 6.9 Å, which take in those of longer bonds. Of the couplings, 4 are too small to tell from none, and taken as none. The fit has no separate term for one bond within that reach, at 6.92 Å, so its coupling is either missing or taken in by others. The fit misses the energies by 3.3 meV per spin, where those energies span 27 meV per spin. The spins are Ce 1.0 and Pu 5.0 μB, by the orders' net moments. Spin–orbit coupling is left out, and the functional describes the f moments of Ce and Pu badly, so what follows may be far from the truth.", "The chief couplings in meV, each with the first atom's number of such neighbours and how their spins lie: Ce–Pu +3.78 (4 at 4.20 Å, half opposed), −2.22 (4 at 6.91 Å, half opposed); Pu–Pu +3.40 (2 at 4.20 Å, parallel).", "All of one atom's couplings add up to: Ce 0.00, Pu +6.80 meV. In such a sum each counts as positive where it favours this order. In the model, parallel spins lie 2.1 meV per spin below this order, with the structure held.", "Cooled in UppASD, the model ends in another collinear order, 8.0 meV per spin below this order. That gain is 77.9% of the cooled state's energy. In that state the Ce–Pu pairs at 4.20 Å that are opposed in this order have a mean cosine of +1.00, and the Ce–Pu pairs at 6.91 Å that are parallel in this order have a mean cosine of −1.00.", "In a classical Monte Carlo (UppASD) the cooled state orders at 58 K, against 80 K in mean field. That state isn't the collinear order that was calculated. The Curie–Weiss temperature is +31 K for these classical spins.", "With the same couplings, quantum spins that all had one S would have mean-field and Curie–Weiss temperatures (S + 1)/S times as large as these classical ones. But the model's moments differ in size, and if the real spins do too, no such factor holds.", "The remaining notes are on the crystal's structure and ground state.", "The ground state's moments on plutonium are the spins alone, without the orbital moments that spin–orbit coupling brings. The real moments on plutonium, and their order, may be quite different, or they may vanish.", "The magnetic order is undecided, since the lowest states are too close to rank with confidence.", "The ground state's band edges weren't searched for again with spin–orbit coupling, so its gap with that may be too wide."]}, "run_times": {"this_property": ["r²SCAN single point, 34 runs (spin-polarised): from 71 s (12 atoms, 80 k-points) to 42 min (24 atoms, 32 k-points) on 16 vCPUs (Intel Xeon), summing to 7.3 h.", "r²SCAN single point, with its SCF unconverged, 3 runs (24 atoms, spin-polarised): from 5.0 min (36 k-points) to 8.3 min (32 k-points) on 16 vCPUs (Intel Xeon), summing to 20 min.", "UppASD, classical Heisenberg Monte Carlo temperature scan with the model's ground state (6 spins and 20 couplings per cell, supercells of some thousands of spins): 35 s on 16 vCPUs (AMD EPYC).", "Together these used 122 vCPU-hours."]}}